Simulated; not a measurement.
{"formula": "Ti2CuZn", "space_group": "P4/mmm", "property": "relaxed structure and formation energy", "method": {"name": "r²SCAN", "program": "dft", "known_error": "On alloys and other crystals with few anions or none in our tests, it missed measured formation enthalpies by 0.05 eV per atom and volumes by 1.5% on average. Its competing phases and elements may have used any of our builds. Put on one zero, their energies agreed within 0.13 meV per atom in nine of ten, but about one magnetic run in fifty ended in another state."}, "notes": ["DFT took every step of the relaxation. No distortion of lower symmetry was looked for, except any that an order of spins or orbitals brings, so the crystal may be unstable against one.", "The hull is built from a list of measured and predicted phases of these elements, in the same method. Most of those were relaxed by a learned potential and then loosely by DFT, which in a few left the potential's cell as it was.", "In our tests the cohesive energies of 22 transition metals missed by 0.4 eV per atom on average, and a compound carries its elements' errors in proportion.", "The states at the Fermi level are averaged over about 0.1 eV.", "The formation energy is relative to ω-Ti (lower in r²SCAN than its usual form), fcc Cu and hcp Zn.", "Our list of phases has no other structure of this formula, so none was compared.", "r²SCAN can give a metal moments that are too large, or that the real one lacks, and can choose the wrong order."], "caution": "Some of these results are doubtful; see the notes after them.", "structure": {"cell": {"a": 3.059, "c": 6.391}, "sites": [["Ti", "2g", 0, 0, 0.2362], ["Cu", "1c", 0.5, 0.5, 0], ["Zn", "1d", 0.5, 0.5, 0.5]], "relaxed_in": "r²SCAN", "before_relaxation": {"source": "a calculated one from the Alexandria database", "space_group": "P4/mmm", "cell": {"a": 3.061, "c": 6.468}, "sites": [["Ti", "2g", 0, 0, 0.2412], ["Cu", "1c", 0.5, 0.5, 0], ["Zn", "1d", 0.5, 0.5, 0.5]]}}, "values": {"formation_energy_eV_per_atom": -0.152, "energy_above_hull_meV_per_atom": 50, "cohesive_energy_eV_per_atom": 3.84, "band_gap_eV": 0.0, "states_at_fermi_level_per_eV_per_atom": 0.67, "unenhanced_sommerfeld_coefficient_mJ_per_K2_per_mol_of_atoms": 1.58, "density_g_per_cm3": 6.24, "volume_Å3_per_atom": 14.95, "magnetic_order": "antiferromagnetic", "kind_of_order_is_decided_in_this_method": false, "net_moment_μB_per_formula_unit": 0.0, "dimensions_of_bonding": 3, "is_polar": false, "nearest_neighbours_Å": {"Ti–Cu": 2.64, "Ti–Zn": 2.74}, "neighbours": {"Ti": "4 Cu at 2.64 Å, 4 Zn at 2.74 Å and 6 Ti (1 at 3.02, 4 at 3.06 and 1 at 3.37 Å)", "Cu": "8 Ti at 2.64 Å and 4 Cu at 3.06 Å", "Zn": "8 Ti at 2.74 Å and 4 Zn at 3.06 Å"}, "shortest_distances_of_other_pairs_Å": {"Cu–Zn": 3.2}, "lowest_mixture_of_other_formulas": [{"formula": "TiCu", "space_group": "P4/nmm", "share_of_atoms": 0.5, "formation_energy_eV_per_atom": -0.143, "structure_is_from": "the Materials Project"}, {"formula": "TiZn", "space_group": "P4/mmm", "share_of_atoms": 0.5, "formation_energy_eV_per_atom": -0.263, "structure_is_by_analogy": true}], "energy_above_that_mixture_meV_per_atom": 50, "lower_form_from_a_second_start": {"space_group": "P4/mmm", "cell": {"a": 2.792, "c": 7.596}, "sites": [["Ti", "2g", 0, 0, 0.2421], ["Cu", "1c", 0.5, 0.5, 0], ["Zn", "1d", 0.5, 0.5, 0.5]]}}, "notes_on_the_results": {"notes": ["Started from a learned potential's guess instead, DFT relaxes the crystal into another form, with space group P4/mmm and 14.80 Å³ per atom, which is 11 meV per atom lower, and which the energy above the hull doesn't count. That form is antiferromagnetic, with moments of up to 0.69 μB within atomic spheres.", "Neighbours in that form: Ti has 4 Cu at 2.70 Å, 4 Zn at 2.78 Å and 4 Ti at 2.79 Å [cuboctahedron]. Cu has 8 Ti at 2.70 Å and 4 Cu at 2.79 Å [cuboctahedron]. Zn has 8 Ti at 2.78 Å and 4 Zn at 2.79 Å [cuboctahedron]. The shortest Cu–Zn distance is 3.80 Å.", "The other values and the later notes are of the crystal, and not of that form.", "The magnetic order is undecided, since the lowest states are too close to rank with confidence."]}, "run_times": {"relaxation_and_ground_state": ["The learned potential PET-MAD, first guess at the structure, which DFT may not use (4 atoms): 19 s on 4 vCPUs (Intel Xeon).", "r²SCAN single point, 26 runs: from 4 s (4 atoms, 512 k-points, light settings) to 33 s (8 atoms, 256 k-points, spin-polarised, light settings) on 4 vCPUs (Intel Xeon), summing to 6.1 min.", "r²SCAN single point, 2 runs (spin-polarised): 16 s (8 atoms, 1,936 k-points) and 30 s (16 atoms, 192 k-points, light settings) on 16 vCPUs (Intel Xeon).", "r²SCAN relaxation, 4 runs (4 atoms, spin-polarised): from 11 s (294 k-points, 4 steps) to 38 s (576 k-points, 7 steps) on 4 vCPUs (Intel Xeon), summing to 81 s.", "r²SCAN relaxation, 8 runs (spin-polarised): from 8 s (8 atoms, 300 k-points, 4 steps) to 42 s (4 atoms, 3,872 k-points, 6 steps) on 16 vCPUs (Intel Xeon), summing to 3.2 min.", "r²SCAN single point, 6 runs (8 atoms, spin-polarised, light settings): from 22 s (256 k-points) to 56 s (400 k-points) on 4 vCPUs (Intel Xeon), summing to 4.3 min.", "r²SCAN single point with band energies (8 atoms, 1,936 k-points, bands at 198 k-points, spin-polarised): 19 s on 16 vCPUs (Intel Xeon).", "Together these used 2.0 vCPU-hours."]}}